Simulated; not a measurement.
{"formula": "Li2PuAsN", "space_group": "I4/mcm", "property": "band gap", "method": {"name": "HSE06, without phonons or spin–orbit coupling", "program": "dft", "known_error": "We have no test on such magnets, and in our tests on four magnetic dioxides of actinides HSE06 missed the measured gap by 0.3 eV on average."}, "notes": ["Whether the gap is direct is judged in the zone of the magnetic cell, which is twice as large as the crystal's primitive cell and folds its bands.", "Spin–orbit coupling, which is left out, splits the 5f bands of plutonium, and may change this gap markedly.", "HSE06 with spin–orbit coupling isn't set up here for magnets.", "The remaining notes are on the crystal's structure and ground state.", "A partly filled 5f shell has several states in r²SCAN, and a calculation can end in one that is up to 0.1 eV per atom above the lowest, with another gap and another ranking of the magnetic orders.", "r²SCAN puts the filled 5f levels of plutonium too high and the empty ones too low, so the real gap may be much wider than r²SCAN's.", "The ground state's two gaps alone don't show whether spin–orbit coupling has inverted the bands.", "r²SCAN can choose the wrong magnetic order, or give one to a crystal that really has none."], "caution": "The crystal's structure or ground state is in some doubt; see the notes after the results.", "structure": {"cell": {"a": 5.968, "c": 8.782}, "sites": [["Li", "8h", 0.1752, 0.6752, 0], ["Pu", "4a", 0, 0, 0.25], ["As", "4b", 0, 0.5, 0.25], ["N", "4c", 0, 0, 0]], "relaxed_in": "r²SCAN", "starting_structure": "a calculated one from the Alexandria database"}, "values": {"band_gap_eV": 0.73, "gap_type": "indirect", "least_direct_gap_eV": 0.77, "band_gap_with_spin_orbit_eV": null}, "ground_state": {"method": "r²SCAN", "program": "dft", "energy_above_hull_meV_per_atom": 34, "band_gap_eV": 0.38, "band_gap_with_spin_orbit_eV": 0.16, "magnetic_order": "antiferromagnetic"}, "notes_on_the_results": {"notes": ["The remaining notes are on the crystal's structure and ground state.", "The ground state's moments on plutonium are the spins alone, without the orbital moments that spin–orbit coupling brings. The real moments on plutonium, and their order, may be quite different, or they may vanish.", "In its magnetic order, a distortion strains the crystal by up to 0.8% and shifts atoms by up to 0.01 Å, which is averaged out in the structure that is given."]}, "run_times": {"this_property": ["HSE06 single point with band energies (20 atoms, 32 k-points, bands at 5 k-points, spin-polarised): 10 min on 16 vCPUs (Intel Xeon).", "PBEsol+U single point, 2 runs (20 atoms, 8 k-points, spin-polarised): 20 to 24 s each on 4 vCPUs (Intel Xeon).", "PBEsol+U search for the lowest filling of the orbitals (20 atoms, 8 k-points, spin-polarised, light settings): 3.7 min on 4 vCPUs (Intel Xeon).", "HSE06 single point (20 atoms, 32 k-points, spin-polarised): 13 min on 16 vCPUs (Intel Xeon).", "Together these used 6.4 vCPU-hours."]}}